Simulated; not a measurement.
{"formula": "Ba2Sr2In", "space_group": "I4/mmm", "property": "magnetic moments under pressure", "method": {"name": "r²SCAN, from cells of slightly less and more volume with the shape and atoms relaxed, at 0 K", "program": "dft", "known_error": "In our tests of r²SCAN on three strongly magnetic metals, the net moment's fall with pressure was within 12% of the measured one in two of them, but three times too small in YFe₂, and in 29 crystals whose d ln m/d ln V was 1 or more, another meta-GGA found no magnetic order in half, and typically differed by a factor of two in the rest."}, "caution": "The crystal's structure or ground state is in some doubt; see the notes after the results.", "structure": {"cell": {"a": 4.305, "c": 28.165}, "sites": [["Ba", "4e", 0, 0, 0.4287], ["Sr", "4e", 0, 0, 0.1955], ["In", "2a", 0, 0, 0]], "relaxed_in": "r²SCAN", "starting_structure": "a calculated one from the Alexandria database"}, "values": {"log_moment_slope_with_log_volume": 1.32, "hydrostatic_bulk_modulus_GPa": 13.0}, "ground_state": {"method": "r²SCAN", "program": "dft", "energy_above_hull_meV_per_atom": 48, "magnetic_order": "ferromagnetic", "kind_of_order_is_decided_in_this_method": false}, "notes_on_the_results": {"notes": ["With 2% less and more volume (steps of 0.02 in ln V), and the shape and atoms relaxed, in the same magnetic order, the pressure changes by +0.26 and −0.25 GPa, which is a bulk modulus of 13.0 GPa. Each 1% of volume changes a by 0.23% and c by 0.55%.", "The integral of the spin density's size, which is 0.36 μB per atom, changes by −2.98% when squeezed and by +2.28% when stretched, so d ln m/d ln V is 1.32. The net moment changes by +0.034 and −0.029 μB per formula unit.", "The remaining notes are on the crystal's structure and ground state.", "The magnetic order is undecided, since a rougher run with opposed spins, which are slight within the atomic spheres, ended near or below parallel spins and wasn't followed up. DFT often gives a metal weak moments that the real one lacks, so this one's may not be real."]}, "run_times": {"this_property": ["r²SCAN relaxation in a fixed cell, 10 runs (5 atoms, 400 k-points, spin-polarised): from 9 s (1 step) to 43 s (3 steps) on 16 vCPUs, summing to 4.4 min."]}}